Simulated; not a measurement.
{"formula": "YAg2Ga2", "space_group": "I4/mmm", "property": "Bader charges", "method": {"name": "r²SCAN, with Bader's analysis of the density", "program": "our DFT code", "known_error": "In our tests on over 100 crystals, our DFT code's and VASP's mean charges of an element differed by 0.01 e in the median, and by about 0.3 e at most, in perchlorates, where our DFT code's match a calculation with all the electrons."}, "notes": ["A Bader charge is not an oxidation state: in a salt it's usually smaller, and in an alloy it also counts how the atoms share the space.", "Our own script averages the atoms' charges, and gives any maximum of the density on a bond between two like atoms of a non-metal or metalloid to those atoms.", "Electrons between the atoms, as in an electride, count as an atom's unless the density has a maximum there."], "structure": {"cell": {"a": 4.258, "c": 10.782}, "sites": [["Y", "2a", 0, 0, 0], ["Ag", "4d", 0, 0.5, 0.25], ["Ga", "4e", 0, 0, 0.389]], "relaxed_in": "r²SCAN", "starting_structure": "a calculated one from the Open Quantum Materials Database"}, "values": {"mean_charges_e": {"Y": 1.72, "Ag": -0.51, "Ga": -0.35}, "mean_basin_volumes_Å3": {"Y": 17.2, "Ag": 20.9, "Ga": 19.3}}, "ground_state": {"method": "r²SCAN", "program": "our DFT code", "energy_above_hull_meV_per_atom": 67, "magnetic_order": "none"}, "run_times": {"this_property": ["Our DFT code, r²SCAN single point with Bader charges (5 atoms, 864 k-points): 14 s on 4 vCPUs (AMD EPYC)."]}}